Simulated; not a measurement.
{"formula": "K3EuSi3O8(OH)2", "space_group": "Pnma", "property": "Mössbauer parameters", "of": {"nucleus": "151Eu"}, "method": {"name": "r²SCAN", "program": "dft", "known_error": "In our tests its isomer shifts missed 26 measured ones by 1.3 mm/s on average, of a range of 14."}, "notes": ["The parameters are for atoms at rest. Velocities are for the γ ray of 21.54 keV. The coupling is eQVzz, for the ground level's tabulated quadrupole moment Q of +903 mb (Stone, IAEA, INDC(NDS)-0833, 2021).", "The isomer shift is against EuF₃, from the density at the nucleus by a straight line that is fitted to the measured shifts of 26 sites. It spreads the shifts of Eu(II) about half as widely again as they are measured. For Eu(III) it has held only in oxides and a fluoride. Beside Cl and Br, r²SCAN left that ion partly divalent, and its shift 4 mm/s too low. We haven't compared this nucleus's calculated couplings with measured ones.", "Spin–orbit coupling is left out, which can move the gradients at and beside Eu. In our tests it moved some heavy elements' by next to nothing, and Bi's in Bi₂Se₃ by over half.", "The gradients are those of the magnetic state, whose order, uneven filling of the orbitals or slight distortion can give a site a gradient or an asymmetry that the structure's symmetry forbids.", "The remaining notes are on the crystal's structure and ground state.", "r²SCAN puts Eu's filled 4f levels too high, which narrows the gap of a compound of divalent Eu or closes it, and its volume can be 5% too small. It also binds trivalent Eu too weakly, by about 0.6 eV for each Eu atom beyond its usual error, in our test against measurement.", "Beside the open 4f shell of trivalent Ce, Eu or Yb, the gap in r²SCAN usually opens at the 4f levels, and was 4 to 8 times too narrow in our tests on five oxides.", "r²SCAN can choose the wrong magnetic order, or give one to a crystal that really has none."], "caution": "The crystal's structure or ground state is in some doubt; see the notes after the results.", "structure": {"cell": {"a": 13.239, "b": 13.585, "c": 5.931}, "sites": [["K", "4c", 0.126, 0.25, 0.0719], ["K", "8d", 0.1367, 0.0183, 0.4166], ["Eu", "4c", 0.4574, 0.25, 0.9203], ["H", "8d", 0.0733, 0.4381, 0.8906], ["Si", "4c", 0.2486, 0.25, 0.5742], ["Si", "8d", 0.0982, 0.6007, 0.9156], ["O", "4c", 0.1283, 0.25, 0.5583], ["O", "4c", 0.2926, 0.25, 0.8253], ["O", "8d", 0.0317, 0.6274, 0.1356], ["O", "8d", 0.0411, 0.6246, 0.6835], ["O", "8d", 0.1325, 0.0178, 0.9187], ["O", "8d", 0.2102, 0.6535, 0.9295]], "relaxed_in": "r²SCAN", "starting_structure": "a measured one from the Crystallography Open Database"}, "values": {"sites": {"Eu": {"isomer_shift_mm_per_s": 2.3, "quadrupole_coupling_mm_per_s": null}}}, "ground_state": {"method": "r²SCAN", "program": "dft", "energy_above_hull_meV_per_atom": 0, "magnetic_order": "ferromagnetic", "kind_of_order_is_decided_in_this_method": false}, "notes_on_the_results": {"notes": ["At Eu the calculation gives a quadrupole coupling eQVzz of −10.19 mm/s, from Vzz = −8.11 at 24° to its shortest bond (to O) and η = 0.84, with Vzz in 10²¹ V/m².", "No quadrupole coupling is given as a value, since the f shell isn't half full, and this calculation can't be relied on for which of its orbitals are filled.", "No hyperfine field is given, since in our tests at Eu and Gd its contact part was 3 to 8 times the whole measured field.", "The remaining notes are on the crystal's structure and ground state.", "Its Eu has a moment of about 6 μB, which marks it as trivalent, or nearly so. The real trivalent ion has no moment in its ground state, since its orbital moment, which is left out here, cancels its spin. r²SCAN also puts its one empty majority-spin 4f level at or just above the Fermi level, which closes any real gap or makes it far too narrow.", "The magnetic order is undecided, since the lowest states are too close to rank with confidence."]}, "run_times": {"this_property": ["r²SCAN single point with electric field gradients (76 atoms, 40 k-points, spin-polarised): 4.5 min on 16 vCPUs (Intel Xeon)."]}}